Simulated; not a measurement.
{"formula": "Sc8CoCu2", "space_group": "C2/m", "property": "Bader charges", "method": {"name": "r²SCAN, with Bader's analysis of the density", "program": "our DFT code", "known_error": "In our tests on over 100 crystals, our DFT code's and VASP's mean charges of an element differed by 0.01 e in the median, and by about 0.3 e at most, in perchlorates, where our DFT code's match a calculation with all the electrons."}, "notes": ["Sites are numbered by element in the order of the structure's list, and are given only where an element's atoms differ by 0.05 e or more.", "A Bader charge is not an oxidation state: in a salt it's usually smaller, and in an alloy it also counts how the atoms share the space.", "Our own script averages the atoms' charges, and gives any maximum of the density on a bond between two like atoms of a non-metal or metalloid to those atoms.", "Electrons between the atoms, as in an electride, count as an atom's unless the density has a maximum there.", "The remaining notes are on the crystal's structure and ground state.", "r²SCAN puts the magnetic metals Cr, Fe and Co too low in energy beside many of their compounds, so one that has been made can seem unstable, most of all where that element is among its competing phases.", "r²SCAN can give a metal moments that are too large, or that the real one lacks, and can choose the wrong order."], "values": {"mean_charges_e": {"Sc": 1.18, "Co": -3.54, "Cu": -2.94}, "charges_of_unlike_sites_e": {"Sc1": 1.05, "Sc2": 1.27, "Sc3": 1.19, "Sc4": 1.19}, "mean_basin_volumes_Å3": {"Sc": 14.5, "Co": 37.6, "Cu": 33.4}}, "structure": {"cell": {"a": 15.764, "b": 4.738, "c": 6.216, "beta": 108.69}, "sites": [["Sc", "4i", 0.0935, 0, 0.442], ["Sc", "4i", 0.1663, 0, 0.9716], ["Sc", "4i", 0.3041, 0, 0.6929], ["Sc", "4i", 0.47, 0, 0.2084], ["Co", "2a", 0, 0, 0], ["Cu", "4i", 0.3173, 0, 0.2922]], "relaxed_in": "r²SCAN", "starting_structure": "a calculated one from the Alexandria database"}, "ground_state": {"method": "r²SCAN", "program": "our DFT code", "energy_above_hull_meV_per_atom": 2, "magnetic_order": "ferromagnetic"}, "run_times": {"this_property": ["Our DFT code, r²SCAN single point with Bader charges (11 atoms, 576 k-points, spin-polarised): 1.9 min on 16 vCPUs (AMD EPYC)."]}}